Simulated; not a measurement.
{"material": "amorphous In₁₂Se₈₈", "nominal_atomic_percent": {"In": 12.0, "Se": 88.0}, "how_its_cells_were_made": "A learned potential (a NEP) cooled 6 melts of about 100 atoms (starting temperature 1200 K) at 0.7 K/ps, under 0.3 GPa, and another, PET-MAD, annealed them. VASP, in r²SCAN+rVV10 without spin, then relaxed each glass's atoms and volume at 0 K. The melts were cooled under a load, which was chosen to bring six trial glasses near their measured densities. So fast a quench leaves more disorder than a real glass has, and the composition may really crystallise or unmix.", "cell": "Number 1 of 6. One cell's values scatter about the glass's.", "atoms_in_the_cell": {"In": 12, "Se": 88}, "structure": {"method": "A learned potential's quench, last relaxed in r²SCAN+rVV10 by our DFT code.", "cubic_cell_side_angstrom": 14.349, "positions_angstrom": {"In": [[11.6, 4.44, 2.08], [11.12, 8.62, 2.33], [0.78, 3.56, 2.1], [13.52, 11.25, 3.41], [7.47, 9.69, 1.87], [10.12, 12.23, 2.58], [0.14, 7.29, 3.28], [12.72, 0.73, 2.63], [8.57, 0.32, 7.28], [9.7, 10.63, 8.96], [7.16, 13.26, 10.83], [6.79, 11.64, 7.62]], "Se": [[9.41, 13.72, 12.06], [6.68, 5.44, 1.4], [0.02, 6.6, 7.15], [4.46, 11.07, 6.7], [7.95, 11.92, 0.53], [7.23, 0.99, 5.09], [12.71, 8.88, 4.54], [0.93, 14.35, 12.33], [12.55, 5.46, 8.1], [9.87, 4.83, 0.02], [0.0, 12.93, 8.82], [9.16, 8.44, 0.16], [4.54, 1.49, 11.4], [12.1, 10.89, 1.16], [7.29, 3.92, 12.31], [7.09, 6.02, 11.32], [11.99, 1.86, 8.5], [6.39, 11.76, 3.89], [3.41, 10.82, 13.89], [6.32, 6.71, 3.4], [7.61, 4.56, 7.84], [9.67, 2.08, 8.83], [6.13, 1.9, 0.82], [0.48, 0.37, 7.43], [10.82, 14.18, 0.85], [3.47, 4.27, 2.91], [4.06, 1.24, 1.78], [13.74, 1.38, 11.11], [8.48, 4.34, 5.7], [1.66, 14.29, 3.69], [7.29, 10.71, 10.08], [14.04, 6.03, 11.8], [7.63, 8.7, 6.72], [11.75, 11.08, 10.42], [13.75, 8.98, 13.94], [11.86, 13.17, 4.39], [12.58, 3.4, 6.84], [1.25, 4.32, 12.4], [11.1, 13.41, 10.47], [9.28, 10.59, 13.42], [12.97, 7.05, 1.04], [5.35, 9.7, 13.19], [13.11, 2.7, 0.68], [11.16, 4.02, 12.6], [9.81, 6.26, 3.1], [2.47, 9.71, 4.42], [10.22, 5.96, 5.38], [3.98, 4.9, 5.11], [13.5, 4.88, 3.98], [11.08, 7.56, 11.49], [0.88, 11.69, 5.6], [3.28, 9.79, 10.12], [9.23, 10.01, 3.78], [10.35, 5.38, 10.87], [4.75, 7.46, 13.68], [5.23, 8.57, 2.51], [3.37, 11.64, 8.7], [6.16, 7.95, 8.42], [7.63, 13.81, 3.37], [0.43, 13.35, 1.9], [6.92, 3.36, 2.5], [9.75, 8.37, 7.73], [13.64, 11.28, 7.23], [6.47, 2.52, 10.58], [1.05, 2.93, 10.54], [10.6, 2.39, 3.57], [1.22, 8.84, 9.47], [5.58, 5.81, 7.72], [13.77, 12.78, 13.18], [1.05, 7.65, 12.81], [2.44, 3.93, 6.69], [4.17, 12.6, 0.9], [0.38, 1.86, 4.19], [0.22, 10.87, 12.18], [9.38, 1.51, 1.74], [1.74, 6.63, 8.77], [2.18, 7.58, 5.16], [2.79, 0.24, 6.85], [12.47, 8.19, 9.77], [4.18, 12.28, 3.26], [4.79, 6.5, 11.54], [1.37, 9.71, 2.35], [9.27, 12.19, 6.79], [5.46, 14.06, 12.66], [3.61, 2.23, 7.8], [6.3, 14.16, 8.54], [2.11, 5.87, 1.66], [2.35, 2.02, 0.43]]}}, "density": {"method": "The volume that VASP's r²SCAN+rVV10 gave after the learned potential's quench.", "known_error": "It was about 4% under the measured density in 32 chalcogenide glasses and films.", "g_per_cm3": 4.68}, "thermal_conductivity": {"method": "Calculated by the harmonic theory of Allen and Feldman, in r²SCAN+rVV10 without spin, by our plane-wave PAW DFT code. That relaxed the cell's atoms again at its volume, to 0.003 eV/Å, and found its force constants by perturbation theory, at 300 eV and Γ. They were interpolated to 4×4×4 wavevectors. The long-ranged forces of the Born charges are left out in this cell, where the filled and empty levels at that k-point, which may be a defect's, lie within 0.5 eV, and the levels there are smeared by 0.05 eV. A mode's diffusivity sums its couplings to the others by the heat flux, and we gave that sum's delta function a Gaussian's standard deviation of 0.35 meV, which is four spacings of the lower half of the modes. The modes have Bose–Einstein statistics, and the structure is frozen at every temperature. Anharmonicity, the long free paths of sound waves, any electrons' heat and a film's interfaces are left out.", "known_error": "It usually reads low, and it failed its check on changes. For about 35 chalcogenide glasses and films at room temperature, it gave a median of about 0.75 of the measured value, and 0.6 to 1.15 for eight in ten. Most bulk selenides read about 0.7, as did Ge₂Sb₂Te₅, the best-measured film, while one laboratory's films and two Te-rich glasses mostly read high. It followed the changes among bulk Ge–Ga–Se glasses, but among like tellurides it did worse than assuming none. Other temperatures are unchecked, and many such glasses soften or crystallise below 600 K.", "at_300_k_w_per_m_k": 0.149, "along_x_y_and_z_at_300_k_w_per_m_k": [0.129, 0.211, 0.105], "by_temperature_w_per_m_k": {"100 K": 0.138, "150 K": 0.144, "200 K": 0.147, "250 K": 0.148, "300 K": 0.149, "400 K": 0.149, "500 K": 0.15, "600 K": 0.15}}, "run_times": ["r²SCAN+rVV10 relaxation, perturbation theory and Allen–Feldman sums in our DFT code (100 atoms): 977 s on 16 vCPUs (AMD EPYC)."]}